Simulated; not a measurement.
{"formula": "CaHfN2", "space_group": "R-3m", "property": "band gap", "method": {"name": "HSE06, without phonons or spin–orbit coupling, but for the values that name the coupling", "program": "dft", "known_error": "In our tests on 150 semiconductors to which it gave 1 to 4 eV, HSE06 missed the measured gap by 0.3 eV on average, and was up to about 1 eV too narrow in ionic ones."}, "notes": ["The change that spin–orbit coupling makes to the gap is from HSE06 made self-consistent with it.", "In our tests on 16 gaps under 4 eV, HSE06 with the coupling was 0.2 eV narrower than measured on average, and it can be 1 eV narrower in an ionic crystal.", "Coordinates of k are in the reciprocal axes of the conventional cell."], "values": {"band_gap_eV": 1.46, "gap_type": "indirect", "valence_top_at": "Γ", "conduction_bottom_at": "zone-boundary point k = (0, 0.5, 1)", "least_direct_gap_eV": 2.33, "least_direct_gap_at": "zone-boundary point k = (0, 0.5, 1)", "band_gap_with_spin_orbit_eV": 1.4, "least_direct_gap_with_spin_orbit_eV": 2.22}, "structure": {"cell": {"a": 3.279, "c": 16.746}, "sites": [["Ca", "3a", 0, 0, 0], ["Hf", "3b", 0, 0, 0.5], ["N", "6c", 0, 0, 0.2376]], "relaxed_in": "r²SCAN", "starting_structure": "a calculated one from the Materials Project"}, "ground_state": {"method": "r²SCAN", "program": "dft", "energy_above_hull_meV_per_atom": 0, "band_gap_eV": 0.87, "band_gap_with_spin_orbit_eV": 0.83, "magnetic_order": "none"}, "run_times": {"this_property": ["HSE06 single point, 2 runs (4 atoms): 4 s (64 k-points) and 7 s (256 k-points) on 16 vCPUs (AMD EPYC).", "HSE06+SOC single point (4 atoms, 64 k-points): 9 s on 16 vCPUs (AMD EPYC).", "Together these used 5.3 vCPU-minutes."]}}